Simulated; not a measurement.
{"formula": "MgPt", "space_group": "P4/mmm", "property": "relaxed structure and formation energy", "method": {"name": "r²SCAN", "program": "our DFT code", "known_error": "On alloys and other crystals with few anions or none in our tests, it missed measured formation enthalpies by 0.05 eV per atom and volumes by 1.5% on average. Its competing phases and elements may have used any of our builds. Put on one zero, their energies agreed within 0.13 meV per atom in nine of ten, but about one magnetic run in fifty ended in another state."}, "notes": ["A learned potential took the relaxation's first steps, and DFT finished it. No distortion of lower symmetry was looked for, except any that an order of spins or orbitals brings, so the crystal may be unstable against one.", "The values with spin–orbit coupling rest on a further run, with no atom moved. All the others leave it out. In our tests on six compounds, our DFT code and VASP differed by 0.01 eV per atom on average in the coupling's effect on the formation energy.", "The hull is built from a list of measured and predicted phases of these elements, in the same method. Most of those were relaxed by a learned potential and then loosely by DFT, which in a few left the potential's cell as it was.", "In our tests the cohesive energies of 22 transition metals missed by 0.4 eV per atom on average, and a compound carries its elements' errors in proportion.", "The states at the Fermi level are averaged over about 0.1 eV.", "The formation energy is relative to hcp Mg and fcc Pt."], "structure": {"cell": {"a": 3.207, "c": 3.006}, "sites": [["Mg", "1a", 0, 0, 0], ["Pt", "1d", 0.5, 0.5, 0.5]], "relaxed_in": "r²SCAN", "before_relaxation": {"source": "a calculated one from the Open Quantum Materials Database", "space_group": "Pmma", "cell": {"a": 4.576, "b": 3.008, "c": 4.58}, "sites": [["Mg", "2e", 0.25, 0, 0.2354], ["Pt", "2f", 0.25, 0.5, 0.7349]]}}, "values": {"formation_energy_eV_per_atom": -0.889, "energy_above_hull_meV_per_atom": 23, "cohesive_energy_eV_per_atom": 4.58, "band_gap_eV": 0.0, "states_at_fermi_level_per_eV_per_atom": 0.28, "unenhanced_sommerfeld_coefficient_mJ_per_K2_per_mol_of_atoms": 0.67, "density_g_per_cm3": 11.78, "volume_Å3_per_atom": 15.46, "magnetic_order": "none", "formation_energy_with_spin_orbit_eV_per_atom": -0.847, "band_gap_with_spin_orbit_eV": 0.0, "states_at_fermi_level_with_spin_orbit_per_eV_per_atom": 0.3, "dimensions_of_bonding": 3, "is_polar": false, "nearest_neighbours_Å": {"Mg–Pt": 2.72}, "neighbours": {"Mg": "8 Pt at 2.72 Å and 6 Mg (2 at 3.01 and 4 at 3.21 Å)", "Pt": "8 Mg at 2.72 Å and 6 Pt (2 at 3.01 and 4 at 3.21 Å)"}, "lowest_mixture_of_other_formulas": [{"formula": "Mg6Pt5", "space_group": "Cmmm", "share_of_atoms": 0.733, "formation_energy_eV_per_atom": -0.83, "structure_is_from": "Alexandria"}, {"formula": "Mg3Pt5", "space_group": "Cmmm", "share_of_atoms": 0.267, "formation_energy_eV_per_atom": -0.768, "structure_is_from": "Alexandria"}], "energy_above_that_mixture_meV_per_atom": -76}, "measured": ["Measured on MgPt (P213): formation enthalpy -157 kJ/mol (give or take 0.022, at 298 K, by solution calorimetry)."], "notes_on_the_results": {"notes": ["The crystal's relaxation began in space group Pmma with 4 atoms in the primitive cell, and ended within 0.03 Å of the higher symmetry of space group P4/mmm.", "The crystal lies 23 meV per atom above another structure of this formula, one built by analogy with a form of PtZn, in space group P4/mmm too, with much the same sites. That structure has a formation energy of −0.912 eV per atom and 15.5 Å³ per atom, and is listed with 2 atoms in its primitive cell. On its own mesh of k-points, that structure's gap is zero in r²SCAN.", "No lower state came from starting with parallel spins."]}, "run_times": {"relaxation_and_ground_state": ["The learned potential PET-MAD, first guess at the structure, which DFT may not use (4 atoms): 9 s on 4 vCPUs (Intel Xeon).", "Our DFT code, r²SCAN single point, 8 runs: from 4 s (2 atoms, 288 k-points, spin-polarised) to 12 s (4 atoms, 504 k-points, spin-polarised, light settings) on 4 vCPUs (AMD EPYC), summing to 57 s.", "Our DFT code, r²SCAN relaxation, 3 runs (6 steps): from 12 s (2 atoms, 2,816 k-points) to 25 s (2 atoms, 6,750 k-points) on 4 vCPUs (AMD EPYC), summing to 50 s.", "Our DFT code, r²SCAN relaxation (4 atoms, 3,388 k-points, 5 steps): 15 s on 16 vCPUs (AMD EPYC).", "Our DFT code, r²SCAN single point with band energies (2 atoms, 1,296 k-points, bands at 564 k-points): 7 s on 4 vCPUs (AMD EPYC).", "Our DFT code, r²SCAN single point with density of states (2 atoms, 4,394 k-points): 15 s on 4 vCPUs (AMD EPYC).", "Our DFT code, r²SCAN+SOC single point with density of states (2 atoms, 4,394 k-points): 12 s on 16 vCPUs (AMD EPYC).", "Together these used 16 vCPU-minutes."]}}